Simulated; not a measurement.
{"formula": "Ba4MnRuO8", "space_group": "Cmmm", "property": "magnetic ground state among collinear orders", "method": {"name": "r²SCAN+U (U = 1.7 eV on Mn)", "program": "dft", "known_error": "On oxides and halides with a U in our tests, it told rightly whether a magnet has a net moment or is an antiferromagnet in 158 of 184, missed measured ordered moments by 0.3 μB on average, and gave an order to 10 of 11 that really have none. Its competing phases and elements may have used one too. Put on one zero, their energies agreed within 0.13 meV per atom in nine of ten, but about one magnetic run in fifty ended in another state."}, "notes": ["The moments are spins alone, and a site's is that within a sphere whose radius is about 0.4 of its atom's shortest bond. That holds only a third to three quarters of a 4d or 5d ion's spin.", "A label such as O1 counts that element's sites, in the structure's order."], "caution": "Some of these results are doubtful; see the notes after them.", "structure": {"cell": {"a": 5.75, "b": 13.087, "c": 5.748}, "sites": [["Ba", "4i", 0, 0.3557, 0], ["Ba", "4j", 0, 0.1425, 0.5], ["Mn", "2a", 0, 0, 0], ["Ru", "2c", 0.5, 0, 0.5], ["O", "4i", 0, 0.1476, 0], ["O", "4j", 0, 0.3477, 0.5], ["O", "8o", 0.2593, 0, 0.2587]], "relaxed_in": "r²SCAN+U (U = 1.7 eV on Mn)", "starting_structure": "a guess, made by putting other elements into another crystal's structure, and relaxing or resizing it with learned potentials"}, "values": {"magnetic_order": "antiferromagnetic", "kind_of_order_is_decided_in_this_method": false, "net_moment_μB_per_formula_unit": 0.0, "site_moments_μB": {"Mn": [3.35, -3.35], "Ru": [1.49, -1.49], "O1": [0.04, -0.04], "O2": [0.11, -0.11], "O3": [0.12, -0.12]}, "list_of_orders": [{"order": "the ground state's order (spins opposed in all of the Mn–Ru pairs at 4.07 Å, none of the Mn–Mn pairs at 5.76 Å and none of the Mn–Ru pairs at 7.14 Å)", "energy_meV_per_magnetic_atom": -19.7}, {"order": "Mn opposed to Ru (spins opposed in all of the Mn–Ru pairs at 4.07 Å, none of the Mn–Mn pairs at 5.76 Å and all of the Mn–Ru pairs at 7.14 Å)", "energy_meV_per_magnetic_atom": -19.0}, {"order": "spins opposed in half of the Mn–Ru pairs at 4.07 Å, all of the Mn–Mn pairs at 5.76 Å and half of the Mn–Ru pairs at 7.14 Å", "energy_meV_per_magnetic_atom": -16.7}, {"order": "parallel spins", "energy_meV_per_magnetic_atom": 0}]}, "ground_state": {"method": "r²SCAN+U", "program": "dft", "energy_above_hull_meV_per_atom": 0}, "notes_on_the_results": {"notes": ["By their coarse meshes of k-points, the list's energies can be several meV off.", "The magnetic order is undecided, since the lowest states are too close to rank with confidence. One of them has a net moment of 1.0 μB per formula unit, and the values are for another. Spins are opposed in all of the Mn–Ru pairs at 4.07 Å and in none of the Mn–Mn pairs at 5.75 Å. The spins form alternating (100) layers, 2.9 Å apart. The pairs that O bridges at over 140° are Mn–O–Ru at 4.07 Å (180°), all opposed.", "This is the lowest state found from eight collinear starts. The list's distances and energies, per Mn or Ru atom, are from rougher runs with fewer k-points, on the structure relaxed from parallel spins. With the two compared states relaxed and with the full k-points, this state lies 21 meV per Mn or Ru atom below parallel spins. The list leaves out further states, from −13.3 up.", "The electrons with a U may settle in several states, and this is the lowest that a search found in this cell.", "The crystal has moments on Ru, which has no U, and in our tests on such compounds the gap in r²SCAN+U was typically a third of HSE06's.", "The ground state leaves out spin–orbit coupling, which is strong on Ru, and can change or remove the moments, and with them the order and any gap."]}}